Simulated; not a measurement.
{"series": "Responses to fields and strains: HfO2 with 2n Sc on cation sites and n anion vacancies, in a cell of 32 formula units, as a (001) film at 0% strain", "what_changes": "the number n", "about": "These values are gathered from the members' own records, and the series may have further members that aren't given here. A pair of members is compared in the methods that have both. The methods disagree on it if two put it in opposite orders, each by more than any stated margin, and it's otherwise too close to tell if one is within that margin. Signs are counted likewise. A percentage is null where the mean size is within the margin. Agreement between methods doesn't show that they're right.", "quantities": [{"quantity": "the polar phase's static permittivity normal to the film", "methods_and_checks": ["DFT, for one domain at 0 K, from structures that the learned potential PET-MAD proposed. Each functional has its own relaxations. Against measurements, the static permittivity of stress-free cells in r²SCAN+rVV10 had errors of −31 to +145% (8 values) in HfO2 and its alloys and −11 to +27% (6 values) in ZrO2 and its alloys."], "members": [{"member": "n = 0 (Hf32O64)", "r²SCAN+rVV10": 21.3, "r²SCAN": 22.0, "PBEsol": 22.2, "LDA": 20.9}, {"member": "n = 1 (Hf30Sc2O63)", "r²SCAN+rVV10": 21.7, "r²SCAN": 22.3, "PBEsol": 22.7, "LDA": 21.4}, {"member": "n = 2 (Hf28Sc4O62)", "r²SCAN+rVV10": 23.8, "r²SCAN": 24.5, "PBEsol": 24.8, "LDA": 23.9}], "agreement": {"margin": 0.2, "all methods": {"on_each_member's_sign": {"agree": 3, "disagree": 0}, "on_each_pair's_order": {"agree": 3, "disagree": 0}}, "r²SCAN against r²SCAN+rVV10": {"on_each_member's_sign": {"agree": 3, "disagree": 0}, "on_each_pair's_order": {"agree": 3, "disagree": 0}, "mean_difference": 0.667, "mean_absolute_difference_as_percent_of_the_mean_size": 3.0, "mean_absolute_difference_in_changes_between_members_as_percent_of_their_mean_size": 4.0}, "PBEsol against r²SCAN+rVV10": {"on_each_member's_sign": {"agree": 3, "disagree": 0}, "on_each_pair's_order": {"agree": 3, "disagree": 0}, "mean_difference": 0.967, "mean_absolute_difference_as_percent_of_the_mean_size": 4.3, "mean_absolute_difference_in_changes_between_members_as_percent_of_their_mean_size": 4.0}, "LDA against r²SCAN+rVV10": {"on_each_member's_sign": {"agree": 3, "disagree": 0}, "on_each_pair's_order": {"agree": 3, "disagree": 0}, "mean_difference": -0.2, "mean_absolute_difference_as_percent_of_the_mean_size": 1.2, "mean_absolute_difference_in_changes_between_members_as_percent_of_their_mean_size": 20.0}}}, {"quantity": "the polar phase's e33, in C/m²", "methods_and_checks": ["DFT, for one domain at 0 K, from structures that the learned potential PET-MAD proposed. Each functional has its own relaxations. Signs are for an axis along the polarisation, as counted from the fluorite structure. This quantity wasn't checked against measurements in HfO2 or ZrO2."], "members": [{"member": "n = 0 (Hf32O64)", "r²SCAN+rVV10": -1.4, "r²SCAN": -1.28, "PBEsol": -1.34, "LDA": -1.47}, {"member": "n = 1 (Hf30Sc2O63)", "r²SCAN+rVV10": -1.25, "r²SCAN": -1.13, "PBEsol": -1.2, "LDA": -1.33}, {"member": "n = 2 (Hf28Sc4O62)", "r²SCAN": -0.85, "PBEsol": -0.87, "LDA": -0.95}]}, {"quantity": "the polar phase's d33 with its plane clamped, in pm/V", "methods_and_checks": ["DFT, for one domain at 0 K, from structures that the learned potential PET-MAD proposed. Each functional has its own relaxations. Signs are for an axis along the polarisation, as counted from the fluorite structure. This quantity wasn't checked against measurements in HfO2 or ZrO2."], "members": [{"member": "n = 0 (Hf32O64)", "r²SCAN+rVV10": -3.42, "r²SCAN": -3.11, "PBEsol": -3.42, "LDA": -3.64}, {"member": "n = 1 (Hf30Sc2O63)", "r²SCAN+rVV10": -3.08, "r²SCAN": -2.8, "PBEsol": -3.09, "LDA": -3.3}, {"member": "n = 2 (Hf28Sc4O62)", "r²SCAN": -2.13, "PBEsol": -2.28, "LDA": -2.38}]}, {"quantity": "the tetragonal phase's static permittivity normal to the film, with its fourfold axis in the film's plane", "methods_and_checks": ["DFT, for one domain at 0 K, from structures that the learned potential PET-MAD proposed. Each functional has its own relaxations. Against measurements, the static permittivity of stress-free cells in r²SCAN+rVV10 had errors of −31 to +145% (8 values) in HfO2 and its alloys and −11 to +27% (6 values) in ZrO2 and its alloys."], "members": [{"member": "n = 0 (Hf32O64)", "r²SCAN+rVV10": 127.6, "r²SCAN": 194.8, "PBEsol": 144.3, "LDA": 93.1}, {"member": "n = 1 (Hf30Sc2O63)", "note": "In every method the tetragonal cell has distorted with the cell's own period, and only 53% of the Hf and Zr that could have eight bonds keep them. That can halve its permittivity.", "r²SCAN+rVV10": 32.7, "r²SCAN": 33.0, "PBEsol": 33.5, "LDA": 32.3}, {"member": "n = 2 (Hf28Sc4O62)", "note": "In every method the tetragonal cell has distorted with the cell's own period, and only 38 to 48% of the Hf and Zr that could have eight bonds keep them. That can halve its permittivity.", "r²SCAN+rVV10": 31.7, "r²SCAN": 33.3, "PBEsol": 33.9, "LDA": 32.8}], "agreement": {"margin": 0.9, "all methods": {"on_each_member's_sign": {"agree": 3, "disagree": 0}, "on_each_pair's_order": {"agree": 2, "disagree": 0, "too_close_to_tell": 1}}, "r²SCAN against r²SCAN+rVV10": {"on_each_member's_sign": {"agree": 3, "disagree": 0}, "on_each_pair's_order": {"agree": 2, "disagree": 0, "too_close_to_tell": 1}, "mean_difference": 23.0, "mean_absolute_difference_as_percent_of_the_mean_size": 36.0, "mean_absolute_difference_in_changes_between_members_as_percent_of_their_mean_size": 69.8}, "PBEsol against r²SCAN+rVV10": {"on_each_member's_sign": {"agree": 3, "disagree": 0}, "on_each_pair's_order": {"agree": 2, "disagree": 0, "too_close_to_tell": 1}, "mean_difference": 6.57, "mean_absolute_difference_as_percent_of_the_mean_size": 10.3, "mean_absolute_difference_in_changes_between_members_as_percent_of_their_mean_size": 16.6}, "LDA against r²SCAN+rVV10": {"on_each_member's_sign": {"agree": 3, "disagree": 0}, "on_each_pair's_order": {"agree": 2, "disagree": 0, "too_close_to_tell": 1}, "mean_difference": -11.3, "mean_absolute_difference_as_percent_of_the_mean_size": 18.8, "mean_absolute_difference_in_changes_between_members_as_percent_of_their_mean_size": 37.1}}}, {"quantity": "the monoclinic phase's static permittivity normal to the film, with its long axis (when stress-free) along the film's normal and its twofold axis in the film's plane", "methods_and_checks": ["DFT, for one domain at 0 K, from structures that the learned potential PET-MAD proposed. Each functional has its own relaxations. Against measurements, the static permittivity of stress-free cells in r²SCAN+rVV10 had errors of −31 to +145% (8 values) in HfO2 and its alloys and −11 to +27% (6 values) in ZrO2 and its alloys."], "members": [{"member": "n = 0 (Hf32O64)", "r²SCAN+rVV10": 14.5, "r²SCAN": 14.9, "PBEsol": 15.2, "LDA": 14.5}, {"member": "n = 1 (Hf30Sc2O63)", "r²SCAN+rVV10": 14.7, "r²SCAN": 15.0, "PBEsol": 15.4, "LDA": 14.6}, {"member": "n = 2 (Hf28Sc4O62)", "r²SCAN+rVV10": 14.8, "r²SCAN": 15.2, "PBEsol": 15.6, "LDA": 14.7}], "agreement": {"margin": 0.2, "all methods": {"on_each_member's_sign": {"agree": 3, "disagree": 0}, "on_each_pair's_order": {"agree": 0, "disagree": 0, "too_close_to_tell": 3}}, "r²SCAN against r²SCAN+rVV10": {"on_each_member's_sign": {"agree": 3, "disagree": 0}, "on_each_pair's_order": {"agree": 1, "disagree": 0, "too_close_to_tell": 2}, "mean_difference": 0.367, "mean_absolute_difference_as_percent_of_the_mean_size": 2.5, "mean_absolute_difference_in_changes_between_members_as_percent_of_their_mean_size": 33.3}, "PBEsol against r²SCAN+rVV10": {"on_each_member's_sign": {"agree": 3, "disagree": 0}, "on_each_pair's_order": {"agree": 1, "disagree": 0, "too_close_to_tell": 2}, "mean_difference": 0.733, "mean_absolute_difference_as_percent_of_the_mean_size": 5.0, "mean_absolute_difference_in_changes_between_members_as_percent_of_their_mean_size": 33.3}, "LDA against r²SCAN+rVV10": {"on_each_member's_sign": {"agree": 3, "disagree": 0}, "on_each_pair's_order": {"agree": 0, "disagree": 0, "too_close_to_tell": 3}, "mean_difference": -0.0667, "mean_absolute_difference_as_percent_of_the_mean_size": 0.5, "mean_absolute_difference_in_changes_between_members_as_percent_of_their_mean_size": 33.3}}}]}